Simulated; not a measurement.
{"formula": "Ag2Ti4O9", "space_group": "C2/m", "property": "point defect", "of": {"defect": "F on O's site", "site": ["O", "4i", 0.4813, 0, 0.1366]}, "method": {"name": "r²SCAN supercell at one k-point, searched from several starting structures in PBEsol, relaxed in VASP, given its energies by single points in our DFT code, corrected for its size, and set against HSE06's band edges", "program": "VASP 6.6.1 for the supercells' structures, with our DFT code for their energies, our DFT code for the band edges and the permittivity, and pydefect 0.10.1 for the correction", "known_error": "Twenty donors' levels were 0.15 eV from measured ones on average, but the seven deeper than 0.1 eV were 0.4 off and the worst 1.4; formation energies were 0.5 eV off for Schottky and Frenkel pairs, nearly all in halides, and a like calculation of neutral oxygen vacancies was 0.8 eV off. All those tests but the oxygen vacancies' had VASP's energies for the supercells, and not our DFT code's. The cells weren't relaxed again in our DFT code, which would usually change the energies only slightly. A capture's relaxation and emission peak are more sensitive to that."}, "notes": ["Only the nearest neighbours are listed, so longer bonds may be left out. In such a compound of Ti, HSE06's gap may be too wide as well as too narrow, and the levels' depths err with it. The edges' error also passes into the formation energies of charged states, and of those with a shallow or localised carrier.", "The remaining notes are on the crystal's structure and ground state.", "r²SCAN puts Cu's and Ag's filled d levels too high, so such a compound's gap is typically 0.8 to 1.5 eV too narrow, and can close."], "caution": "Some of these results are doubtful; see the notes after them.", "structure": {"cell": {"a": 17.57, "b": 3.721, "c": 12.132, "beta": 110.14}, "sites": [["Ag", "4i", 0.0187, 0, 0.3801], ["Ag", "4i", 0.0597, 0, 0.1585], ["Ti", "4i", 0.2564, 0, 0.8363], ["Ti", "4i", 0.3017, 0, 0.6086], ["Ti", "4i", 0.3454, 0, 0.3821], ["Ti", "4i", 0.3853, 0, 0.1445], ["O", "4i", 0.1439, 0, 0.8436], ["O", "4i", 0.1873, 0, 0.6332], ["O", "4i", 0.229, 0, 0.4209], ["O", "4i", 0.2709, 0, 0.2057], ["O", "4i", 0.3188, 0, 0.9817], ["O", "4i", 0.3437, 0, 0.7665], ["O", "4i", 0.3881, 0, 0.5509], ["O", "4i", 0.4306, 0, 0.3354], ["O", "4i", 0.4813, 0, 0.1366]], "relaxed_in": "r²SCAN", "starting_structure": "a calculated one from the Materials Cloud three-dimensional crystals database, as copied in the data set Massive Atomic Diversity"}, "values": {"host_band_gap_eV": 3.17, "stable_charges": [1, 0], "further_charges_may_be_stable": true, "transition_levels": [{"charges": "+1/0", "above_valence_band_eV": 2.63, "below_conduction_band_eV": 0.55, "kind": "electron localised at the defect"}], "formation_energy_with_fermi_level_at_valence_band_top_eV": {"+1": -0.77, "0": 1.86}, "formation_energy_with_fermi_level_in_mid_gap_eV": 0.82, "growth_for_these_energies": {"chemical_potentials_from_elements_at_0_K_eV": {"F": -2.4, "O": -0.3}, "in_equilibrium_with": ["the phases into which the crystal would decompose, in its place", "solid TiO₂ from the Materials Project", "solid Ag₂F from the Materials Project", "solid Ag₃O from the Materials Project"]}, "unpaired_electrons": {"+1": 0, "0": 1}, "capture_of_a_carrier": {"charge_before": 0, "captures": "hole", "zero_phonon_line_eV": 2.63, "relaxation_energy_eV": 0.68, "mean_phonon_energy_meV": 84, "huang_rhys_factor": 8.1, "classical_barrier_to_nonradiative_capture_eV": 1.38, "emission_peak_if_radiative_eV": 1.94, "emission_width_at_300_K_eV": 0.59}}, "ground_state": {"method": "r²SCAN", "program": "our DFT code", "energy_above_hull_meV_per_atom": 20, "magnetic_order": "none"}, "notes_on_the_results": {"notes": ["Charges from +1 to −1 were calculated, in a supercell of 90 atoms whose images lie 10.4 Å apart. There, at one mean-value k-point, away from Γ, VASP relaxed nine defect structures with PBEsol, and then, with r²SCAN, the best at each charge that the defect held. A relaxation stops, often at its first step in the second functional, once it is predicted to gain under 4 meV more in the first or 8 meV in the second, and that gain is counted. One that runs out of steps may have up to 50 meV left. The size correction (after Kumagai and Oba) uses a static permittivity of 14 to 24 by axis. Of three sites it is on the one that is lowest at a charge of +1, by 0.80 and 0.91 eV in PBEsol. Its other charges were started only there, and on another site its levels may differ. Of the nine sites that O has, only three were calculated.", "Aligned by the mean electrostatic potential, HSE06's valence-band top lies 0.68 eV below r²SCAN's, and its conduction-band bottom 0.56 eV above r²SCAN's, whose gap is 1.93 eV with the supercell's settings. Unless it is said below, a deep level stays put while those edges move, so its depth changes by that edge's shift.", "The formation energies and levels are from single points in our DFT code with r²SCAN, at the same k-point, on the structures that VASP relaxed: the perfect cell's and the defect's at a charge of +1, and also as the trapped electron distorts it. The elements' energies are our DFT code's too, as the chemical potentials are. The structures, the spins, the orbitals that decide which states count and the relaxation that follows a capture are VASP's. So are r²SCAN's own gap and band edges above, and the energy by which the perfect crystal traps a carrier, which therefore compares only roughly with the energies here.", "At the level (+1/0) the electron is localised on a single Ti (one with 1 F and 5 O neighbours). Its energy is taken from the orbital that it fills, in the distorted cell with that orbital empty, since r²SCAN would spread it out, and moves with the conduction-band bottom from r²SCAN to HSE06. It isn't known whether the defect can turn negative, since no starting structure put a second electron into the first one's distortion.", "At a charge of +1, it has 1 Ti at 1.86 Å, where O had 1 Ti at 1.72 Å. At a charge of 0 the defect has the localised electron. 76% of its orbital is on one Ti, with 8% on another Ti nearby. The first Ti's 5 bonds to O, of 1.84 to 2.18 Å, lengthen by between 0.02 and 0.10 Å, and its bond to F, of 1.86 Å, lengthens by 0.08 Å.", "By these energies the crystal can't form from O₂ at 1000 K and 1 bar (−1.10 eV for O), so, of the growths that its competing phases allow, the one that needs the least of that gas is taken, whether or not it is the best. These energies put the crystal 20 meV per atom above its competing phases of other formulas, which is within the functional's error, so it is taken as level with them, which narrows the chemical potentials' range or fixes them.", "At a charge of 0 the defect can capture a hole from the valence-band top, which frees 2.63 eV. The atoms then move, by 1.8 amu^½ Å in mass-weighted distance, and give 0.68 eV to phonons, so the emission peaks at 1.94 eV. Of that relaxation, 0.23 eV is the correction for the cell's size, mostly for the ions' polarisation beyond it. The motion and its forces are only those within the cell. By the forces that set off that motion, the phonons' mean energy is 84 meV, and so the Huang–Rhys factor is 8.1. That makes the band 0.57 eV wide at half its height in the cold, and 0.59 eV at 300 K. The two states' parabolas cross 1.4 eV up, which is the classical barrier to capture without light. Any error in HSE06's gap passes into these energies. Stiff modes rule the phonons' mean energy, so the Huang–Rhys factor is a lower bound. The hole is taken from its band's edge, though by this method it first traps itself in this crystal, by 0.45 eV, which would lower the zero-phonon line by as much. In our tests in GaN, this method's emission peaks were 0.15 to 0.9 eV too low.", "By this method an electron also traps itself in the perfect crystal, by 0.26 eV, so no more than the rest of its depth binds it to the defect.", "With the Fermi level less than 0.77 eV above the valence-band top its energy is below zero, so it would form until it had pushed the Fermi level back."]}, "run_times": {"this_property": ["Our DFT code, r²SCAN single point, 4 runs: from 19 s (30 atoms, 36 k-points) to 2.0 min (90 atoms, 1 k-point, charged cell) on 4 vCPUs (Intel Xeon), summing to 4.4 min.", "Our DFT code, HSE06 single point with band energies (30 atoms, 36 k-points, bands at 2 k-points): 6.9 min on 16 vCPUs (Intel Xeon).", "Our DFT code, r²SCAN single point with band energies (30 atoms, 60 k-points, bands at 4 k-points): 11 s on 16 vCPUs (Intel Xeon).", "Our DFT code, r²SCAN single point with band energies (30 atoms, 60 k-points, bands at 13 k-points): 1.8 min on 4 vCPUs (Intel Xeon).", "Our DFT code, r²SCAN DFPT Γ-point phonons, permittivity and Born charges with their ground state (30 atoms, 60 k-points, 80-point k-mesh for the field's response in a reduced basis): 2.3 h on 16 vCPUs (AMD EPYC).", "pydefect, finite-size charge corrections, 12 runs: 2 to 5 s each on 4 vCPUs, summing to 31 s.", "Its runs, timed or not, include those on the perfect crystal, and any on an element, but not those behind its hull of competing phases."]}}